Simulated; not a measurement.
{"formula": "CsOH", "space_group": "Cmc2_1", "property": "relaxed structure and ground state", "method": {"name": "AM05", "program": "VASP 6.6.1", "in_general": "The crystal is relaxed with density functional theory in VASP, a plane-wave PAW code, using AM05, a GGA functional, with spin. DFT starts from a learned potential's guess (PET-MAD or PET-OMat) where that lies near the starting structure, and from the starting structure too where the guess goes far. A few collinear magnetic orders are tried wherever a moment survives, and the relaxation keeps the starting symmetry unless such an order lowers it. All this is at 0 K, for perfectly ordered crystals, without zero-point energy, spin–orbit coupling, a Hubbard U or long-range dispersion forces. VASP gives the energies, forces and stresses, and our own optimiser moves the atoms and the cell, with the stress corrected for the finite cutoff.", "caveats": ["At room temperature it is in Cmcm, with each H in one of two places at random. This is an ordered model of it."]}, "values": {"volume_Å3_per_atom": 18.51, "density_g_per_cm3": 4.48, "band_gap_eV": 3.84, "least_direct_gap_eV": 3.84, "magnetic_order": "none"}, "structure": {"cell": {"a": 4.371, "b": 11.342, "c": 4.48}, "sites": [["Cs", "4a", 0, 0.1377, 0], ["O", "4a", 0, 0.4098, 0.0453], ["H", "4a", 0, 0.4673, 0.8796]], "relaxed_in": "AM05", "starting_structure": "a calculated one from the Materials Project", "before_relaxation": {"space_group": "Cmc2_1", "cell": {"a": 4.322, "b": 11.383, "c": 4.504}, "sites": [["Cs", "4a", 0, 0.1384, 0], ["O", "4a", 0, 0.4083, 0.0287], ["H", "4a", 0, 0.467, 0.8709]]}}, "notes_on_the_results": {"notes": ["Relaxed CsOH: space group Cmc2_1, 6 atoms in the primitive cell, 18.51 Å³ per atom, 4.48 g/cm³", "Neighbours: Cs has 7 O at 3.04 to 3.39 Å. O has 1 H at 0.99 Å and 7 Cs at 3.04 to 3.39 Å. H has 1 O at 0.99 Å, and faces 1 O at 2.05 Å (O–H···O 178°). The shortest Cs–Cs distance is 3.84 Å.", "Elemental O couldn't be calculated in AM05, so there is no formation energy.", "Magnetism: no moments survive from a start with parallel spins.", "Band gap (AM05): 3.84 eV, direct, at Γ."]}, "run_times": {"this_calculation": ["VASP, AM05 single point, 2 runs (6 atoms): 18 s (200 k-points) and 31 s (48 k-points, spin-polarised, light settings) on 16 vCPUs (AMD EPYC).", "The learned potential PET-OMat, finite-difference Hessian to precondition DFT's relaxation (6 atoms): 9 s on 4 vCPUs (AMD EPYC).", "VASP, AM05 relaxation (6 atoms, 48 k-points, 8 steps): 83 s on 16 vCPUs (AMD EPYC).", "VASP, AM05 single point with band energies (6 atoms, 96 k-points, bands at 118 k-points): 27 s on 16 vCPUs (Intel Xeon).", "Together these used 43 vCPU-minutes."]}}